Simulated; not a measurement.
{"formula": "CaHf4Ir5", "space_group": "P4/mmm", "property": "orbital make-up of the electronic states", "method": {"name": "r²SCAN, with Löwdin's projections of the states", "program": "our DFT code", "known_error": "In our tests on 61 crystals, our DFT code and VASP agreed within 0.05 eV on a centre and 1 point on a share nine times in ten, but another choice of orbitals often changes a share by 10 to 60% of itself, and typically moves a centre by 0.1 eV, or by 0.3 for an early metal's d and 0.7 for a metal's p."}, "notes": ["Our DFT code projects the states on free atoms' orbitals, made orthogonal by Löwdin's method, and our own script averages over energy, so counts and shares are approximate.", "A shell's centre is the mean energy of the middle 80% of its filled states, over all its element's atoms, and its marks are the means around their 10% and 90% points. Its count includes its share of the bonds, so a formally empty shell has one too.", "Energies are from the Fermi level, and states are counted down to −12 eV, or −17 for Hf 5d. A shell may have gaps between its marks, so its centre is a mean and needn't be a level. Weight in a distant band can pull a mark far out, and the centre too.", "Densities of states are of both spins, and are converged to about 5%, except beside narrow peaks and in dips. Those at the Fermi level are averaged over about 0.1 eV, so beside a steep edge they take in its tail.", "The rest of the states lies in shells that aren't named, such as most elements' outer s, or in no orbital, as between the atoms. Most metals' empty p shells aren't projected on, so their neighbours' counts and shares take in part of that weight.", "The empty d shell of Ca is projected on for the shares, and not for the counts.", "The d shell of Ca is wide enough to take in part of the neighbours' states, so its weight at the Fermi level can be too high.", "These states are calculated without spin–orbit coupling, which would split Hf 5d and Ir 5d."], "structure": {"cell": {"a": 3.248, "c": 17.204}, "sites": [["Ca", "1a", 0, 0, 0], ["Hf", "2g", 0, 0, 0.2093], ["Hf", "2g", 0, 0, 0.4044], ["Ir", "1d", 0.5, 0.5, 0.5], ["Ir", "2h", 0.5, 0.5, 0.1264], ["Ir", "2h", 0.5, 0.5, 0.313]], "relaxed_in": "r²SCAN", "starting_structure": "a calculated one from the Alexandria database"}, "values": {"filled_shells": {"Hf 5d": {"electrons_per_atom": 2.9, "centre_eV": -3.79, "lower_mark_eV": -5.8, "upper_mark_eV": -1.2}, "Ir 5d": {"electrons_per_atom": 8.0, "centre_eV": -3.35, "lower_mark_eV": -5.1, "upper_mark_eV": -1.6}}, "states_at_the_fermi_level_per_eV_per_atom": 0.58, "mean_states_per_eV_per_atom_in_ranges_from_the_fermi_level": {"−1.5 to 0 eV": 0.41, "−0.3 to 0 eV": 0.62, "0 to 0.3 eV": 0.58, "0 to 1.5 eV": 0.81}, "shares_at_the_fermi_level_percent": {"Ir 5d": 49, "Hf 5d": 31, "Ca 3d": 4, "the rest": 16}, "states_at_the_fermi_level_per_eV_per_atom_of_its_element": {"Ca 3d": 0.2, "Hf 5d": 0.45, "Ir 5d": 0.57}}, "ground_state": {"method": "r²SCAN", "program": "our DFT code", "energy_above_hull_meV_per_atom": 45, "magnetic_order": "none"}, "notes_on_the_results": {"notes": ["Within 1.5 eV of the Fermi level the density of states, per eV and atom and averaged over about 0.1 eV, is highest (1.01) at +1.30 eV. Within 1.5 eV of the Fermi level it is lowest (0.24) at −0.75 eV."]}, "run_times": {"this_property": ["Our DFT code, r²SCAN single point with density of states, 2 runs (10 atoms, 363 k-points, 1,600-point k-mesh for the density of states): 22 to 29 s each on 16 vCPUs (AMD EPYC).", "Of these, the runs added for the analysis of the shells (methods run: r²SCAN) used 5.9 vCPU-minutes.", "Of these, the runs added for the analysis of the Fermi level (methods run: r²SCAN) used 7.7 vCPU-minutes.", "A calculation may also rest on runs that weren't added for it."]}}